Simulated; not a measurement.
{"formula": "CuAgZnGa", "space_group": "P4mm", "property": "plasma frequency and Fermi velocity", "method": {"name": "r²SCAN", "program": "The DFT code and BoltzTraP2 26.3.1", "known_error": "In our tests on 28 metals, its plasma frequencies missed the measured ones by 13% in the median and were mostly too high, most of all in the magnets Fe and FeSn, at 1.7 and 2.6 times the measured."}, "notes": ["BoltzTraP2 interpolated the bands from 315 irreducible k-points. The sums over the Fermi surface are at 300 K, without spin–orbit coupling. The plasma frequency is Drude's, unscreened. All electrons are taken to have one mean free path λ, which isn't calculated. Correlations that make electrons heavier are left out."], "structure": {"cell": {"a": 2.808, "c": 7.37}, "sites": [["Cu", "1a", 0, 0, 0], ["Ag", "1a", 0, 0, 0.49], ["Zn", "1b", 0.5, 0.5, 0.2205], ["Ga", "1b", 0.5, 0.5, 0.7778]], "relaxed_in": "r²SCAN", "starting_structure": "a calculated one from the Alexandria database"}, "values": {"plasma_frequency_eV": 8.33, "rms_fermi_velocity_1e5_m_per_s": 12.9, "resistivity_times_mean_free_path_1e-16_ohm_m2": 9.57, "lowest_plasma_frequency_eV": 8.25, "highest_plasma_frequency_eV": 8.5, "resistivity_times_mean_free_path_along_best_axis_1e-16_ohm_m2": 9.39, "resistivity_times_mean_free_path_along_worst_axis_1e-16_ohm_m2": 9.66}, "ground_state": {"method": "r²SCAN", "program": "dft", "energy_above_hull_meV_per_atom": 80, "magnetic_order": "none"}, "notes_on_the_results": {"notes": ["The plasma frequency is 8.25 eV in the ab plane and 8.50 along c, with a root mean square of 8.33. On their own k-mesh, these sums have 0.23 states per eV and atom at the Fermi level.", "The resistivity times λ is 9.66 × 10⁻¹⁶ Ω m² in the ab plane and 9.39 along c, with a harmonic mean of 9.57."]}, "run_times": {"this_property": ["r²SCAN single point with band energies, 3 runs (4 atoms, 768 k-points): from 7 s (bands at 140 k-points) to 34 s (bands at 315 k-points) on 4 vCPUs, summing to 53 s.", "BoltzTraP2, band interpolation and Boltzmann transport, 2 runs (4 atoms, 3 bands): 8 s (140 irreducible k-points) and 9 s (315 irreducible k-points) on 4 vCPUs (AMD EPYC).", "Together these used 4.7 vCPU-minutes."]}}